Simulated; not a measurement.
{"formula": "Ag2HgGeTe3Se", "space_group": "Cm", "property": "Pockels effect", "method": {"name": "r²SCAN perturbation theory for χ⁽²⁾, the Raman tensors and the Born charges, and r²SCAN+rVV10 finite displacements for the vibrations at Γ, in a clamped cell at 0 K and at low optical frequency", "program": "The DFT code, with our own scripts for combining those by Veithen, Gonze and Ghosez's formula", "known_error": "The error of these figures isn't known, since our tests against measurement counted no such run."}, "notes": ["If spin–orbit coupling, which this response leaves out, makes the real gap narrower than r²SCAN's is without it, the electrons' response is probably larger, and if it closes or inverts the gap these values don't hold.", "The remaining notes are on the crystal's structure and ground state.", "The ground state's two gaps alone don't show whether spin–orbit coupling has inverted the bands.", "r²SCAN+rVV10 puts Cu's and Ag's filled d levels too high, so such a compound's gap is typically 0.6 to 1.1 eV too narrow, and can close.", "With spin–orbit coupling a gap in r²SCAN+rVV10 is usually too narrow, unless the bands are inverted, so it needn't be nearer the real one than the gap without."], "caution": "Some of these results are doubtful; see the notes after them.", "values": {"largest_r_pm_per_V": null, "largest_n3r_pm_per_V": null, "largest_n3r_over_the_permittivity_along_the_field_pm_per_V": null}, "structure": {"cell": {"a": 8.814, "b": 8.83, "c": 7.515, "beta": 125.11}, "sites": [["Ag", "4b", 0, 0.2282, 0], ["Hg", "2a", 0.5667, 0, 0.4969], ["Ge", "2a", 0.0344, 0, 0.4705], ["Te", "2a", 0.6693, 0, 0.2061], ["Te", "4b", 0.1261, 0.2315, 0.7309], ["Se", "2a", 0.1574, 0, 0.2616]], "relaxed_in": "r²SCAN+rVV10", "starting_structure": "a calculated one from the Open Quantum Materials Database"}, "ground_state": {"method": "r²SCAN+rVV10", "program": "dft", "energy_above_hull_meV_per_atom": 27, "magnetic_order": "none"}, "notes_on_the_results": {"notes": ["This run failed a check, so its figures are only in these notes, as calculated, and aren't given as values. In r²SCAN+rVV10 the gap is only 0.16 eV, under our limit of 0.3 eV, below which a response of third order may be far off. In r²SCAN+rVV10 the least direct gap is only 0.16 eV, under our limit of 0.7 eV, below which a response of third order depends strongly on the gap, and may not be converged. In r²SCAN+rVV10 the least direct gap is only 0.16 eV, under our limit of 0.3 eV, below which the response to a field may not be converged.", "The electrons' response keeps r²SCAN's own gap, which is about 0.2 eV on its k-mesh, though a mesh can miss the band edges. The cell is clamped, as above its acoustic resonances, so the part that a piezoelectric strain adds is left out.", "r in pm/V, with its electrons' and its ions' parts in brackets, and x along a, y along b and z normal to both: r₆₂ = −31.3 (−30.0, −1.36), r₁₁ = +29.0 (+13.3, +15.7), r₁₃ = +24.8 (+12.9, +11.9), r₃₃ = +21.1 (+15.7, +5.40), r₂₁ = −19.6 (−20.9, +1.33), r₅₁ = +18.3 (+10.9, +7.45), and the other independent entries are smaller.", "The largest coefficient for any polarisation of the light and direction of the field is 55.9 pm/V, for light polarised at θ = 52° from z and φ = 0° from x, and a field at θ = 49° from z and φ = 0° from x. The clamped permittivity along that field is 19.0.", "Of that coefficient, taken as positive, the electrons give +31.9 pm/V and the ions +24.1. The ions' largest part comes from the vibration at 23 cm⁻¹ (+23.0 pm/V, with its kinetic energy 58% on Hg, 21% on Ag and 19% on Te).", "The electrons' refractive index n at low frequency is 3.398 for light polarised at θ = 82° from z and φ = 180° from x; 3.706 at θ = 8° from z and φ = 0° from x; 4.099 along b (x lies along a, and z is normal to a and b). A field E changes the refractive index n by −n³rE/2.", "The product n³r reaches 2543 pm/V, for light polarised at θ = 43° from z and φ = 0° from x, and a field at θ = 48° from z and φ = 0° from x. There n is 3.592 and r is 54.9 pm/V, of which the electrons give +32.0 pm/V and the ions +22.9. The ions' largest part comes from the vibration at 23 cm⁻¹ (+21.9 pm/V, with its kinetic energy 58% on Hg, 21% on Ag and 19% on Te).", "The ratio of n³r to the clamped permittivity along the field reaches 134 pm/V, for about the same light and field as n³r. That permittivity is 18.8.", "The remaining notes are on the crystal's structure and ground state.", "The crystal's relaxation moved far from the starting structure."]}, "run_times": {"this_property": ["r²SCAN DFPT Raman tensors and χ⁽²⁾ with their ground state (8 atoms, 48 k-points, 1,089-point k-mesh for the density and further k-points of its own for the field's response): 34 min on 16 vCPUs (AMD EPYC).", "r²SCAN+rVV10 finite-difference Γ-point phonons with their ground state (8 atoms, 180 k-points): 4.4 min on 16 vCPUs (AMD EPYC).", "r²SCAN DFPT permittivity and Born charges with their ground state (8 atoms, 180 k-points, 9×9×9 k-mesh for the density and further k-points of its own for the field's response): 3.2 min on 16 vCPUs (AMD EPYC).", "Together these used 11 vCPU-hours."]}}